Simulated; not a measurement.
{"formula": "TmZn", "space_group": "Pm-3m", "property": "a first look at the mean thermal expansion and, from orthorhombic up, each axis's", "method": {"name": "quasi-harmonic phonons in a learned potential, starting from the crystal as relaxed in r²SCAN", "program": "the learned potential PET-OMat", "settings": {"potential": "PET-OMat"}, "run_in": "PET-OMat", "by_quantity": ["bulk modulus: PET-OMat, Reuss's bound at 300 K, on a structure that the potential relaxed and DFT didn't", "Grüneisen parameter, linear thermal expansion: PET-OMat, quasi-harmonic to first order, on a structure that the potential relaxed and DFT didn't, at 300 K", "heat capacity: PET-OMat, quasi-harmonic to first order, at constant pressure, on a structure that the potential relaxed and DFT didn't, at 300 K", "mean linear thermal expansion: PET-OMat, quasi-harmonic to first order, on a structure that the potential relaxed and DFT didn't"], "in_general": "The potential, not DFT, relaxes the crystal, whose phonons are calculated with it pulled and pushed. Grüneisen's relation gives the expansion, at the volume of 0 K. A potential's phonons can change erratically with strain. Which axis expands most is often wrong. The potential gives the forces and stresses. Our own scripts relax the crystal and take its compliance and force constants by finite differences, phonopy interpolates those, and the scripts sum over the modes.", "caveats": ["This first-order formula was chosen here over the full quasi-harmonic one because it matched measured expansions better, and this crystal may have been among those compared.", "Our PAW files hold the 4f electrons of Tm in the core, as those of a trivalent ion, so its 4f moments and levels are left out unless a method treats that shell by name."]}, "notes": ["Thermal expansion, quasi-harmonic to first order, in the learned potential PET-OMat, which learned PBE. The potential itself relaxed the crystal, to 21.84 Å³ per atom, and every value here is for that structure, which DFT didn't relax. The phonons are on a dense mesh, with the crystal pulled and pushed a little. It leaves out electrons, spins, defects, melting and other changes of phase, and any anharmonicity beyond the modes' shift with strain."], "structure": {"cell": {"a": 3.489}, "sites": [["Tm", "1a", 0, 0, 0], ["Zn", "1b", 0.5, 0.5, 0.5]], "relaxed_in": "r²SCAN", "starting_structure": "a measured one from the Crystallography Open Database"}, "values": {"mean_linear_thermal_expansion_at_300_K_by_a_learned_potential_in_10⁻⁶/K": 14.3, "mean_linear_thermal_expansion_from_300_to_1000_K_by_a_learned_potential_in_10⁻⁶/K": 14.6, "mean_Grüneisen_parameter_at_300_K_by_a_learned_potential": 1.41, "thermal_pressure_coefficient_at_300_K_by_a_learned_potential_in_MPa/K": 2.61, "Reuss_bulk_modulus_at_300_K_by_a_learned_potential_in_GPa": "58.8 (and 61.2 at 0 K without vibrations)", "heat_capacity_at_constant_pressure_at_300_K_by_a_learned_potential_in_J/(K·mol_of_atoms)": 24.9, "thermal_expansion_along_a_at_300_K_by_a_learned_potential_in_10⁻⁶/K": 14.3, "thermal_expansion_along_b_at_300_K_by_a_learned_potential_in_10⁻⁶/K": 14.3, "thermal_expansion_along_c_at_300_K_by_a_learned_potential_in_10⁻⁶/K": 14.3}, "notes_on_the_results": {"notes": ["At 300 K the mean linear coefficient is 14.3 × 10⁻⁶/K. The mean coefficient is 12.1 at 100 K, 14.0 at 200 K, 14.5 at 400 K, 14.6 at 500 K, 14.6 at 700 K and 14.6 at 1000 K, and averages 14.6 from 300 to 1000 K. The modes and the stiffness are kept as at 0 K, so a real crystal's coefficient usually rises further when hot.", "At 300 K the coefficient is the mean Grüneisen parameter, 1.41, times the heat capacity, 1.86 J/(K cm³), over three times the bulk modulus, 60.6 GPa by Reuss's bound, all at the volume that zero-point motion gives at 0 K. The first two multiply to the thermal pressure coefficient, by which the pressure rises at fixed volume: 2.61 MPa/K.", "The lowest third of the modes, at 58 cm⁻¹ on average and with 72% of their kinetic energy on Tm, have a Grüneisen parameter of 0.73, and add 2.5 × 10⁻⁶/K to the mean coefficient. For the middle third (100 cm⁻¹, 52% on Zn) those are 1.58 and 5.4, and for the highest (124 cm⁻¹, 70% on Zn) 1.93 and 6.5.", "Zero-point motion changes the static crystal's volume by +0.33%, and warming to 300 K by a further +1.02%. That takes the bulk modulus from the static crystal's 61.2 GPa to 58.8. The heat capacity at 300 K is 24.5 J/(K·mol of atoms) at constant volume, and 24.9 at constant pressure."]}, "run_times": {"this_calculation": ["The learned potential PET-OMat, relaxation (2 atoms): 9 s on 4 vCPUs (Intel Xeon).", "The learned potential PET-OMat, relaxation, and quasi-harmonic phonons in supercells (2-atom unit cell): 21 s on 4 vCPUs (Intel Xeon).", "Together these used 2.0 vCPU-minutes."]}}